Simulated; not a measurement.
{"formula": "MgV2O6", "space_group": "C2/m", "property": "electric field gradients and quadrupole couplings", "method": {"name": "r²SCAN", "program": "dft", "known_error": "In our tests on 74 crystals, 83 quadrupole couplings of various elements lay typically 10% from the measured ones, and within 25% four times in five, though small ones can be far off."}, "notes": ["The gradients are for atoms at rest. Vzz is the tensor's principal value of largest size. A coupling is the size of eQVzz/h, for the isotope's tabulated quadrupole moment Q (Stone, IAEA, INDC(NDS)-0833, 2021). A site's number counts its element's sites in the structure's order.", "The remaining notes are on the crystal's structure and ground state.", "A real form can lie above another if it is made at high pressure or temperature. DFT can also misrank two forms, as r²SCAN puts rutile above anatase, and hcp Co above bcc.", "In our tests on thirteen oxides of pentavalent V, the gap in r²SCAN was from 13% narrower than the measured one to 30% wider, and more often wider."], "caution": "The crystal's structure or ground state is in some doubt; see the notes after the results.", "values": {"sites": {"Mg": {"Vzz_1e21_V_per_m2": -1.88, "asymmetry": 0.78, "isotope": "25Mg", "quadrupole_coupling_size_MHz": 9.06, "highest_NQR_line_MHz": 2.49}, "V": {"Vzz_1e21_V_per_m2": 5.59, "asymmetry": 0.34, "Vzz_axis": "at 82° to its shortest bond (to O)", "isotope": "51V", "quadrupole_coupling_size_MHz": 7.03, "highest_NQR_line_MHz": 1.49}, "O1": {"Vzz_1e21_V_per_m2": -2.0, "asymmetry": 0.75, "isotope": "17O", "quadrupole_coupling_size_MHz": 1.24, "highest_NQR_line_MHz": 0.341}, "O2": {"Vzz_1e21_V_per_m2": 5.07, "asymmetry": 0.41, "isotope": "17O", "quadrupole_coupling_size_MHz": 3.14, "highest_NQR_line_MHz": 0.913}, "O3": {"Vzz_1e21_V_per_m2": -3.11, "asymmetry": 0.06, "isotope": "17O", "quadrupole_coupling_size_MHz": 1.93, "highest_NQR_line_MHz": 0.578}}}, "structure": {"cell": {"a": 9.326, "b": 3.44, "c": 6.784, "beta": 111.57}, "sites": [["Mg", "2a", 0, 0, 0], ["V", "4i", 0.1952, 0, 0.6596], ["O", "4i", 0.0417, 0, 0.7267], ["O", "4i", 0.3085, 0, 0.4364], ["O", "4i", 0.3489, 0, 0.8854]], "relaxed_in": "r²SCAN", "starting_structure": "a measured one from the Crystallography Open Database"}, "ground_state": {"method": "r²SCAN", "program": "dft", "energy_above_hull_meV_per_atom": 13, "magnetic_order": "none"}, "notes_on_the_results": {"notes": ["By Löwdin's projections, V's d orbitals hold 3.21 electrons, and dxy + dx²−y² − (dxz + dyz)/2 − dz² is +0.05, with z along the axis of Vzz. These counts move charge from anions to cations, so they compare only between sites with like neighbours, and to about 0.03 electron. A positive imbalance makes Vzz more positive, but uneven p orbitals, which aren't counted, often outweigh it.", "The remaining notes are on the crystal's structure and ground state.", "The crystal lies 13 meV per atom above another structure of this formula, one built by analogy with a form of NiV₂O₆, in space group C2/c."]}, "run_times": {"this_property": ["r²SCAN single point with electric field gradients (9 atoms, 450 k-points): 25 s on 4 vCPUs (Intel Xeon).", "r²SCAN single point (9 atoms, 450 k-points): 29 s on 4 vCPUs (Intel Xeon).", "Together these used 3.6 vCPU-minutes."]}}